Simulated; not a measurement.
{"material": "Zn₀.₆₈₇₅Mg₀.₃₁₂₅S₀.₁₈₇₅Se₀.₈₁₂₅/Ge on GaAs(110)", "family": "junctions between semiconductors of different families", "design": {"substrate": "GaAs", "face": "110", "first": "Zn0.6875Mg0.3125S0.1875Se0.8125", "second": "Ge"}, "junction": "Zn₀.₆₈₇₅Mg₀.₃₁₂₅S₀.₁₈₇₅Se₀.₈₁₂₅/Ge on GaAs(110)", "substrate": "GaAs", "face": "110", "method": "VASP. Each layer is strained to the substrate's lattice and relaxed in r²SCAN+rVV10. Its band edges are HSE06's, plus the shift that spin–orbit coupling gives the valence edge in r²SCAN. A superlattice of the two, relaxed in r²SCAN, lines them up. An alloy's conduction edge is the centre of its lowest unfolded valley. Its valence edge comes from the centre of its cell's three top levels, split again by the standard three-band formula, with its parents' calculated splitting under this strain and the cell's own strength of spin–orbit coupling.", "check_against_measurements": {"summary": "Against 14 measured junctions between families, the barrier for holes missed by 0.38 eV on average and by up to 0.75. Ten have germanium or its tin alloy as one side, six of them from one laboratory, and all ten steps came out too large in size. Only two join a III–V to a II–VI, and both came out about 0.2 eV too small. The other two, with silicon and copper chloride, came out 0.6 eV too small, and silicon-rich layers were left out of these rules after that was seen. Ten were measured on (001), where the offset depends on the interface's make-up, and all were calculated on (110). Barriers for electrons missed by 0.34 on average, their changes were no better than predicting none, and the gaps weren't scored.", "properties": {"barrier for holes": {"bar": "missed, with values 0.38 eV off on average against a bar of 0.34, though its error in a change is 0.17 where predicting no change has 0.49", "least_change_taken_as_resolved": "0.65 eV"}}, "failed": {"barrier for electrons": "an error in a change of 0.34 eV, against a bar of 0.17 and 0.33 for predicting no change"}}, "limits": "The atoms are at rest and the interfaces abrupt. Each layer is taken as coherent and uniform, whether or not it could be grown so. This method's gaps are mostly too small, by up to about 0.3 eV in cubic III–V compounds, 0.5 in cubic II–VI ones and 0.9 in ZnO, so it can close a narrow gap that is really open. Real interfaces between families mix and dope each other, which is left out. Against the centre of the top levels in cells of 256 atoms, in r²SCAN without spin–orbit coupling, an alloy's valence edge was mostly within 0.04 eV, but up to 0.12 too low in alloys of very unlike anions, whose highest, partly localised level lay up to 0.18 above it. The small cell also mixes the valleys, so the conduction edge can lie 0.3 eV above the cell's lowest level, and is then uncertain by about 0.1.", "definition": "A barrier is the step in energy that a carrier meets in passing from the first layer into the second, as the mean of the superlattice's two interfaces. For electrons it is the second layer's conduction edge less the first's, and for holes the first layer's valence edge less the second's.", "barriers_eV": {"HSE06": {"electrons": -0.043, "holes": -1.977}, "HSE06 with spin–orbit coupling": {"electrons": -0.043, "holes": -1.971}}, "alignment_as_calculated": "of type I, with both carriers in the second layer, though its smaller barrier is near enough to zero for the method's error to change the type", "first_layer": {"material": "Zn0.6875Mg0.3125S0.1875Se0.8125", "cell": "one special quasirandom structure of 32 atoms", "unstrained_a_by_Vegards_law_A": 5.684, "mean_strain_in_plane_percent": -0.58, "strain_along_growth_axis_percent": 0.52, "mean_tensile_stress_in_plane_GPa": -0.5, "mean_bond_lengths_A": {"Mg–S": 2.443, "Mg–Se": 2.534, "Zn–S": 2.352, "Zn–Se": 2.449}, "band_gap_eV": {"HSE06": 2.826, "HSE06 with spin–orbit coupling": 2.725}, "HSE06_valleys_above_conduction_edge_eV": {"Γ": [0.0], "X": [1.12, 1.12, 1.06], "Δ": [1.27, 1.26, 1.22], "L": [1.32, 1.32, 1.28, 1.29]}, "splitting_of_top_two_valence_bands_from_its_parents_under_this_strain_eV": 0.039, "small_cells_own_highest_level_above_the_valence_edge_eV": -0.003, "structure_before_relaxing": {"cell_A": [[7.992, 0.0, 0.0], [0.0, 11.302, 0.0], [0.0, 0.0, 8.067]], "symbols": ["Zn", "S", "Zn", "Se", "Zn", "Se", "Zn", "Se", "Mg", "S", "Mg", "Se", "Zn", "Se", "Mg", "S", "Mg", "Se", "Zn", "Se", "Zn", "Se", "Zn", "Se", "Zn", "Se", "Zn", "Se", "Zn", "Se", "Mg", "Se"], "positions_A": [[0.0, 0.0, 1.008], [0.0, 1.413, 3.025], [1.998, 2.826, 3.025], [1.998, 4.238, 1.008], [0.0, 0.0, 5.042], [0.0, 1.413, 7.058], [1.998, 2.826, 7.058], [1.998, 4.238, 5.042], [0.0, 5.651, 1.008], [0.0, 7.064, 3.025], [1.998, 8.476, 3.025], [1.998, 9.889, 1.008], [0.0, 5.651, 5.042], [0.0, 7.064, 7.058], [1.998, 8.476, 7.058], [1.998, 9.889, 5.042], [3.996, 0.0, 1.008], [3.996, 1.413, 3.025], [5.994, 2.826, 3.025], [5.994, 4.238, 1.008], [3.996, 0.0, 5.042], [3.996, 1.413, 7.058], [5.994, 2.826, 7.058], [5.994, 4.238, 5.042], [3.996, 5.651, 1.008], [3.996, 7.064, 3.025], [5.994, 8.476, 3.025], [5.994, 9.889, 1.008], [3.996, 5.651, 5.042], [3.996, 7.064, 7.058], [5.994, 8.476, 7.058], [5.994, 9.889, 5.042]]}, "structure_after_relaxing": {"cell_A": [[7.992, 0.0, 0.0], [0.0, 11.302, 0.0], [0.0, 0.0, 8.081]], "symbols": ["Zn", "S", "Zn", "Se", "Zn", "Se", "Zn", "Se", "Mg", "S", "Mg", "Se", "Zn", "Se", "Mg", "S", "Mg", "Se", "Zn", "Se", "Zn", "Se", "Zn", "Se", "Zn", "Se", "Zn", "Se", "Zn", "Se", "Mg", "Se"], "positions_A": [[-0.016, 0.104, 1.085], [0.007, 1.42, 3.041], [1.928, 2.777, 3.04], [2.025, 4.16, 1.025], [0.043, 0.063, 4.979], [0.001, 1.399, 7.06], [1.982, 2.84, 7.037], [1.966, 4.226, 5.014], [-0.001, 5.686, 1.097], [-0.039, 7.065, 3.118], [1.939, 8.504, 3.122], [1.92, 9.929, 1.031], [-0.016, 5.659, 4.987], [0.02, 7.004, 7.008], [1.996, 8.564, 6.98], [1.985, 10.026, 5.028], [3.999, 0.039, 1.037], [3.989, 1.471, 3.105], [6.064, 2.762, 3.047], [5.978, 4.141, 1.021], [3.951, 0.007, 5.033], [3.995, 1.446, 7.002], [6.011, 2.826, 7.032], [6.024, 4.207, 5.02], [4.009, 5.582, 1.026], [4.035, 7.018, 3.032], [6.048, 8.422, 3.072], [6.064, 9.88, 1.097], [4.009, 5.585, 5.024], [3.98, 6.958, 7.061], [5.998, 8.496, 7.048], [6.006, 9.962, 4.977]]}}, "second_layer": {"material": "Ge", "cell": "four atoms", "unstrained_a_by_Vegards_law_A": 5.65, "mean_strain_in_plane_percent": 0.02, "strain_along_growth_axis_percent": 0.04, "mean_tensile_stress_in_plane_GPa": -0.0, "mean_bond_lengths_A": {"Ge–Ge": 2.447}, "band_gap_eV": {"HSE06": 0.806, "HSE06 with spin–orbit coupling": 0.711}, "HSE06_valleys_above_conduction_edge_eV": {"L": [0.0, 0.0, -0.0, -0.0], "Γ": [0.08], "Δ": [0.24, 0.24, 0.24], "X": [0.44, 0.44, 0.44]}, "r2SCAN_splitting_of_top_two_valence_bands_eV": 0.002, "structure_before_relaxing": {"cell_A": [[3.996, 0.0, 0.0], [0.0, 5.651, 0.0], [0.0, 0.0, 3.995]], "symbols": ["Ge", "Ge", "Ge", "Ge"], "positions_A": [[0.0, 0.0, 0.999], [0.0, 1.413, 2.996], [1.998, 2.826, 2.996], [1.998, 4.238, 0.999]]}, "structure_after_relaxing": {"cell_A": [[3.996, 0.0, 0.0], [0.0, 5.651, 0.0], [0.0, 0.0, 3.997]], "symbols": ["Ge", "Ge", "Ge", "Ge"], "positions_A": [[0.0, 0.0, 0.999], [-0.0, 1.413, 2.998], [1.998, 2.826, 2.998], [1.998, 4.238, 0.999]]}}, "superlattice_before_relaxing": {"cell_A": [[7.992, 0.0, 0.0], [0.0, 11.302, 0.0], [0.0, 0.0, 32.148]], "symbols": ["Zn", "S", "Zn", "Se", "Zn", "Se", "Zn", "Se", "Mg", "S", "Mg", "Se", "Zn", "Se", "Mg", "S", "Mg", "Se", "Zn", "Se", "Zn", "Se", "Zn", "Se", "Zn", "Se", "Zn", "Se", "Zn", "Se", "Mg", "Se", "Zn", "S", "Zn", "Se", "Zn", "Se", "Zn", "Se", "Mg", "S", "Mg", "Se", "Zn", "Se", "Mg", "S", "Mg", "Se", "Zn", "Se", "Zn", "Se", "Zn", "Se", "Zn", "Se", "Zn", "Se", "Zn", "Se", "Mg", "Se", "Ge", "Ge", "Ge", "Ge", "Ge", "Ge", "Ge", "Ge", "Ge", "Ge", "Ge", "Ge", "Ge", "Ge", "Ge", "Ge", "Ge", "Ge", "Ge", "Ge", "Ge", "Ge", "Ge", "Ge", "Ge", "Ge", "Ge", "Ge", "Ge", "Ge", "Ge", "Ge", "Ge", "Ge", "Ge", "Ge", "Ge", "Ge", "Ge", "Ge", "Ge", "Ge", "Ge", "Ge", "Ge", "Ge", "Ge", "Ge", "Ge", "Ge", "Ge", "Ge", "Ge", "Ge", "Ge", "Ge", "Ge", "Ge", "Ge", "Ge", "Ge", "Ge", "Ge", "Ge"], "positions_A": [[7.975, 0.104, 1.085], [0.007, 1.42, 3.041], [1.928, 2.777, 3.04], [2.025, 4.16, 1.025], [0.043, 0.063, 4.979], [0.001, 1.399, 7.06], [1.982, 2.84, 7.037], [1.966, 4.226, 5.014], [7.991, 5.686, 1.097], [7.953, 7.065, 3.118], [1.939, 8.504, 3.122], [1.92, 9.929, 1.031], [7.976, 5.659, 4.987], [0.02, 7.004, 7.008], [1.996, 8.564, 6.98], [1.985, 10.026, 5.028], [3.999, 0.039, 1.037], [3.989, 1.471, 3.105], [6.064, 2.762, 3.047], [5.978, 4.141, 1.021], [3.951, 0.007, 5.033], [3.995, 1.446, 7.002], [6.011, 2.826, 7.032], [6.024, 4.207, 5.02], [4.009, 5.582, 1.026], [4.035, 7.018, 3.032], [6.048, 8.422, 3.072], [6.064, 9.88, 1.097], [4.009, 5.585, 5.024], [3.98, 6.958, 7.061], [5.998, 8.496, 7.048], [6.006, 9.962, 4.977], [7.975, 0.104, 9.166], [0.007, 1.42, 11.122], [1.928, 2.777, 11.12], [2.025, 4.16, 9.106], [0.043, 0.063, 13.06], [0.001, 1.399, 15.141], [1.982, 2.84, 15.118], [1.966, 4.226, 13.094], [7.991, 5.686, 9.178], [7.953, 7.065, 11.198], [1.939, 8.504, 11.203], [1.92, 9.929, 9.112], [7.976, 5.659, 13.068], [0.02, 7.004, 15.088], [1.996, 8.564, 15.061], [1.985, 10.026, 13.108], [3.999, 0.039, 9.118], [3.989, 1.471, 11.185], [6.064, 2.762, 11.127], [5.978, 4.141, 9.101], [3.951, 0.007, 13.113], [3.995, 1.446, 15.082], [6.011, 2.826, 15.113], [6.024, 4.207, 13.1], [4.009, 5.582, 9.106], [4.035, 7.018, 11.112], [6.048, 8.422, 11.152], [6.064, 9.88, 9.177], [4.009, 5.585, 13.105], [3.98, 6.958, 15.142], [5.998, 8.496, 15.128], [6.006, 9.962, 13.058], [0.0, 0.0, 17.16], [0.0, 1.413, 19.159], [1.998, 2.826, 19.159], [1.998, 4.238, 17.16], [0.0, 0.0, 21.157], [0.0, 1.413, 23.155], [1.998, 2.826, 23.155], [1.998, 4.238, 21.157], [0.0, 0.0, 25.154], [0.0, 1.413, 27.152], [1.998, 2.826, 27.152], [1.998, 4.238, 25.154], [0.0, 0.0, 29.151], [0.0, 1.413, 31.149], [1.998, 2.826, 31.149], [1.998, 4.238, 29.151], [0.0, 5.651, 17.16], [0.0, 7.064, 19.159], [1.998, 8.477, 19.159], [1.998, 9.889, 17.16], [0.0, 5.651, 21.157], [0.0, 7.064, 23.155], [1.998, 8.477, 23.155], [1.998, 9.889, 21.157], [0.0, 5.651, 25.154], [0.0, 7.064, 27.152], [1.998, 8.477, 27.152], [1.998, 9.889, 25.154], [0.0, 5.651, 29.151], [0.0, 7.064, 31.149], [1.998, 8.477, 31.149], [1.998, 9.889, 29.151], [3.996, 0.0, 17.16], [3.996, 1.413, 19.159], [5.994, 2.826, 19.159], [5.994, 4.238, 17.16], [3.996, 0.0, 21.157], [3.996, 1.413, 23.155], [5.994, 2.826, 23.155], [5.994, 4.238, 21.157], [3.996, 0.0, 25.154], [3.996, 1.413, 27.152], [5.994, 2.826, 27.152], [5.994, 4.238, 25.154], [3.996, 0.0, 29.151], [3.996, 1.413, 31.149], [5.994, 2.826, 31.149], [5.994, 4.238, 29.151], [3.996, 5.651, 17.16], [3.996, 7.064, 19.159], [5.994, 8.477, 19.159], [5.994, 9.889, 17.16], [3.996, 5.651, 21.157], [3.996, 7.064, 23.155], [5.994, 8.477, 23.155], [5.994, 9.889, 21.157], [3.996, 5.651, 25.154], [3.996, 7.064, 27.152], [5.994, 8.477, 27.152], [5.994, 9.889, 25.154], [3.996, 5.651, 29.151], [3.996, 7.064, 31.149], [5.994, 8.477, 31.149], [5.994, 9.889, 29.151]]}, "superlattice_after_relaxing": {"cell_A": [[7.992, 0.0, 0.0], [0.0, 11.302, 0.0], [0.0, 0.0, 32.148]], "symbols": ["Zn", "S", "Zn", "Se", "Zn", "Se", "Zn", "Se", "Mg", "S", "Mg", "Se", "Zn", "Se", "Mg", "S", "Mg", "Se", "Zn", "Se", "Zn", "Se", "Zn", "Se", "Zn", "Se", "Zn", "Se", "Zn", "Se", "Mg", "Se", "Zn", "S", "Zn", "Se", "Zn", "Se", "Zn", "Se", "Mg", "S", "Mg", "Se", "Zn", "Se", "Mg", "S", "Mg", "Se", "Zn", "Se", "Zn", "Se", "Zn", "Se", "Zn", "Se", "Zn", "Se", "Zn", "Se", "Mg", "Se", "Ge", "Ge", "Ge", "Ge", "Ge", "Ge", "Ge", "Ge", "Ge", "Ge", "Ge", "Ge", "Ge", "Ge", "Ge", "Ge", "Ge", "Ge", "Ge", "Ge", "Ge", "Ge", "Ge", "Ge", "Ge", "Ge", "Ge", "Ge", "Ge", "Ge", "Ge", "Ge", "Ge", "Ge", "Ge", "Ge", "Ge", "Ge", "Ge", "Ge", "Ge", "Ge", "Ge", "Ge", "Ge", "Ge", "Ge", "Ge", "Ge", "Ge", "Ge", "Ge", "Ge", "Ge", "Ge", "Ge", "Ge", "Ge", "Ge", "Ge", "Ge", "Ge", "Ge", "Ge"], "positions_A": [[7.972, 0.062, 1.005], [0.009, 1.242, 3.075], [1.928, 2.591, 3.049], [2.046, 4.082, 1.073], [0.046, -0.106, 4.999], [0.003, 1.228, 7.071], [1.98, 2.671, 7.036], [1.967, 4.053, 5.014], [7.976, 5.591, 1.146], [7.949, 6.902, 3.191], [1.929, 8.318, 3.122], [1.899, 9.77, 1.012], [7.973, 5.478, 5.031], [0.024, 6.832, 7.039], [1.997, 8.389, 6.966], [1.98, 9.848, 5.015], [4.012, -0.134, 1.042], [3.982, 1.277, 3.128], [6.059, 2.565, 3.061], [5.939, 4.057, 1.076], [3.942, -0.167, 5.064], [3.991, 1.272, 7.028], [6.01, 2.648, 7.032], [6.018, 4.03, 5.022], [4.005, 5.619, 0.967], [4.025, 6.868, 3.104], [6.043, 8.237, 3.069], [6.094, 9.709, 1.074], [4.006, 5.413, 5.059], [3.981, 6.794, 7.079], [6.001, 8.315, 7.021], [6.005, 9.798, 4.959], [7.982, -0.081, 9.161], [0.01, 1.246, 11.104], [1.928, 2.601, 11.098], [2.021, 3.993, 9.096], [0.048, -0.102, 13.044], [0.009, 1.309, 15.097], [1.988, 2.809, 15.201], [1.966, 4.044, 13.055], [7.986, 5.511, 9.196], [7.952, 6.898, 11.21], [1.939, 8.321, 11.165], [1.934, 9.755, 9.09], [7.974, 5.461, 13.06], [0.019, 6.861, 15.084], [2.003, 8.461, 15.029], [1.981, 9.86, 13.046], [4.007, -0.127, 9.141], [3.989, 1.294, 11.219], [6.067, 2.581, 11.107], [5.977, 3.97, 9.093], [3.95, -0.172, 13.156], [3.991, 1.319, 15.134], [6.008, 2.786, 15.213], [6.029, 4.013, 13.071], [4.009, 5.408, 9.11], [4.039, 6.854, 11.105], [6.05, 8.261, 11.107], [6.064, 9.708, 9.136], [4.015, 5.362, 13.049], [3.976, 6.833, 15.044], [5.987, 8.383, 15.093], [6.013, 9.801, 13.002], [0.003, 0.056, 17.283], [-0.001, 1.622, 19.164], [1.997, 3.024, 19.194], [1.999, 4.271, 17.102], [-0.001, 0.17, 21.146], [0.0, 1.594, 23.144], [1.997, 3.01, 23.167], [1.996, 4.435, 21.18], [-0.0, 0.188, 25.15], [0.001, 1.588, 27.156], [1.997, 3.004, 27.167], [1.995, 4.42, 25.167], [0.002, 0.183, 29.161], [-0.01, 1.492, 31.227], [2.004, 2.864, 31.033], [1.991, 4.442, 29.155], [0.004, 5.662, 17.277], [-0.001, 7.269, 19.141], [1.998, 8.682, 19.153], [2.007, 9.984, 17.094], [0.0, 5.847, 21.143], [0.001, 7.256, 23.144], [1.999, 8.664, 23.172], [1.999, 10.06, 21.169], [0.001, 5.836, 25.133], [0.002, 7.25, 27.125], [2.0, 8.66, 27.154], [2.0, 10.081, 25.162], [0.003, 5.859, 29.125], [0.003, 7.109, 31.211], [1.986, 8.506, 31.013], [2.012, 10.09, 29.145], [3.994, 0.074, 17.301], [3.998, 1.629, 19.177], [5.995, 3.03, 19.19], [5.993, 4.275, 17.094], [3.997, 0.171, 21.146], [3.997, 1.598, 23.134], [5.995, 3.01, 23.165], [5.996, 4.436, 21.179], [3.997, 0.19, 25.13], [3.997, 1.598, 27.12], [5.996, 3.004, 27.165], [5.998, 4.42, 25.165], [3.996, 0.215, 29.12], [4.002, 1.478, 31.198], [5.984, 2.874, 31.018], [6.001, 4.453, 29.147], [3.993, 5.667, 17.265], [3.997, 7.268, 19.139], [5.994, 8.686, 19.158], [5.986, 9.987, 17.097], [3.996, 5.843, 21.144], [3.996, 7.251, 23.151], [5.994, 8.662, 23.179], [5.994, 10.058, 21.177], [3.996, 5.828, 25.145], [3.995, 7.243, 27.142], [5.992, 8.657, 27.166], [5.993, 10.078, 25.171], [3.993, 5.849, 29.15], [3.999, 7.125, 31.235], [6.012, 8.508, 31.03], [5.982, 10.093, 29.157]]}, "run_times": ["r²SCAN+rVV10 relaxation of a strained layer in VASP, 2 runs (4 to 32 atoms): 121 to 2,604 s each on 16 vCPUs (AMD EPYC).", "r²SCAN and HSE06 levels of a strained layer in VASP, 2 runs (4 to 32 atoms): 413 to 1,671 s each on 16 vCPUs (AMD EPYC).", "r²SCAN levels of a strained layer, without and with spin–orbit coupling, in VASP, 2 runs (4 to 32 atoms): 45 to 758 s each on 16 vCPUs (AMD EPYC).", "r²SCAN relaxation of the superlattice in VASP (128 atoms): 3,829 s on 60 vCPUs (AMD EPYC)."]}